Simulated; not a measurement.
{"series": "On surfaces of AlF₃, BBr₃ hands one Br to a metal atom, and leaves with one of the surface's halogen atoms", "what_changes": "the face or the site", "about": "These values are gathered from the members' own records, and the series may have further members that aren't given here. A pair of members is compared in the methods that have both. The methods disagree on it if two put it in opposite orders, each by more than any stated margin, and it's otherwise too close to tell if one is within that margin. Signs are counted likewise. A percentage is null where the mean size is within the margin. Agreement between methods doesn't show that they're right.", "quantities": [{"quantity": "the barrier from the lowest earlier minimum on the surface to the saddle, in eV", "methods_and_checks": ["A model of a step in thermal atomic layer etching. Materials and reagents are varied systematically, so this pair needn't be a known or workable etch. A star marks what is bound to the surface. Each gas is the one written molecule, though some would condense or form dimers, as those of Al and Ga do strongly. Plane-wave PAW DFT on slabs in the DFT code, with no zero-point terms. A learned potential proposed the structures, r²SCAN+rVV10 converged them, and any other method is a single point on those. This sort missed our check against the temperatures at which chlorosilanes begin to exchange Cl for F on fluoride powders, which tests only an order. Over 14 cases, the path's highest point over the free reagent in r²SCAN+rVV10 put 16 of 22 like pairs (73%) in the measured order, where the mark was 75% and chance gives 50%. No other reagent or sort of surface was tested. Si(CH₃)₄, which doesn't react, lay above SiCl₄ on 5 of the 5 fluorides that have both values, where the mark was 5 of 6. No single step's measured barrier was found. RPBE has no dispersion term, so can put a state that dispersion binds, as it does a large adsorbed molecule, far too high. The methods' agreement is therefore also counted without it. On bare oxides alone, it found a lower one in 4 of 7. "], "members": [{"member": "α-AlF₃(01-12) at its fivefold site", "note": "F* + BBr₃ → Br* + BFBr₂. B goes to a terminal F that isn't bonded to that Al atom. The B–F bond forms before the path's start. A rough scan in DFT found no higher saddle on the way into that adduct. In r²SCAN+rVV10 this path's own products lie 0.3 eV above the saddle. Once the gas had left, the ligand moved to another atom.", "r²SCAN+rVV10": 0.58, "HSE06-D3(BJ)": 0.59, "rev-vdW-DF2": 0.53, "RPBE": 0.37, "ωB97M-V": 0.53}, {"member": "α-AlF₃(01-12) at its sixfold site", "note": "F* + BBr₃ → Br* + BFBr₂. B goes to a terminal F of the same Al atom. The B–F bond forms before the path's start. A rough scan in DFT found no higher saddle on the way into that adduct. In r²SCAN+rVV10 this path's own products lie 0.2 eV above the saddle.", "r²SCAN+rVV10": 0.62, "HSE06-D3(BJ)": 0.61, "rev-vdW-DF2": 0.56, "RPBE": 0.4, "ωB97M-V": 0.57}, {"member": "α-AlF₃(01-12) with one added AlF₃ unit", "note": "No reliable value was found."}], "agreement": {"margin": 0.03, "all methods but RPBE": {"on_each_member's_sign": {"agree": 2, "disagree": 0}, "on_each_pair's_order": {"agree": 0, "disagree": 0, "too_close_to_tell": 1}}, "all methods": {"on_each_member's_sign": {"agree": 2, "disagree": 0}, "on_each_pair's_order": {"agree": 0, "disagree": 0, "too_close_to_tell": 1}}, "HSE06-D3(BJ) against r²SCAN+rVV10": {"on_each_member's_sign": {"agree": 2, "disagree": 0}, "on_each_pair's_order": {"agree": 0, "disagree": 0, "too_close_to_tell": 1}, "mean_difference": 0.0, "mean_absolute_difference_as_percent_of_the_mean_size": 1.7, "mean_absolute_difference_in_changes_between_members_as_percent_of_their_mean_size": 50.0}, "rev-vdW-DF2 against r²SCAN+rVV10": {"on_each_member's_sign": {"agree": 2, "disagree": 0}, "on_each_pair's_order": {"agree": 0, "disagree": 0, "too_close_to_tell": 1}, "mean_difference": -0.055, "mean_absolute_difference_as_percent_of_the_mean_size": 9.2, "mean_absolute_difference_in_changes_between_members_as_percent_of_their_mean_size": 25.0}, "ωB97M-V against r²SCAN+rVV10": {"on_each_member's_sign": {"agree": 2, "disagree": 0}, "on_each_pair's_order": {"agree": 1, "disagree": 0}, "mean_difference": -0.05, "mean_absolute_difference_as_percent_of_the_mean_size": 8.3, "mean_absolute_difference_in_changes_between_members_as_percent_of_their_mean_size": 0.0}, "RPBE against r²SCAN+rVV10": {"on_each_member's_sign": {"agree": 2, "disagree": 0}, "on_each_pair's_order": {"agree": 0, "disagree": 0, "too_close_to_tell": 1}, "mean_difference": -0.215, "mean_absolute_difference_as_percent_of_the_mean_size": 35.8, "mean_absolute_difference_in_changes_between_members_as_percent_of_their_mean_size": 25.0}}}, {"quantity": "the largest rise on the whole way from the reactants to the products, any desorption included, in eV", "methods_and_checks": ["A model of a step in thermal atomic layer etching. Materials and reagents are varied systematically, so this pair needn't be a known or workable etch. A star marks what is bound to the surface. Each gas is the one written molecule, though some would condense or form dimers, as those of Al and Ga do strongly. Plane-wave PAW DFT on slabs in the DFT code, with no zero-point terms. A learned potential proposed the structures, r²SCAN+rVV10 converged them, and any other method is a single point on those. This sort missed our check against the temperatures at which chlorosilanes begin to exchange Cl for F on fluoride powders, which tests only an order. Over 14 cases, the path's highest point over the free reagent in r²SCAN+rVV10 put 16 of 22 like pairs (73%) in the measured order, where the mark was 75% and chance gives 50%. No other reagent or sort of surface was tested. Si(CH₃)₄, which doesn't react, lay above SiCl₄ on 5 of the 5 fluorides that have both values, where the mark was 5 of 6. No single step's measured barrier was found. RPBE has no dispersion term, so can put a state that dispersion binds, as it does a large adsorbed molecule, far too high. The methods' agreement is therefore also counted without it. On bare oxides alone, it found a lower one in 4 of 7. "]}, {"quantity": "the saddle's energy from the gas, in eV", "methods_and_checks": ["A model of a step in thermal atomic layer etching. Materials and reagents are varied systematically, so this pair needn't be a known or workable etch. A star marks what is bound to the surface. Each gas is the one written molecule, though some would condense or form dimers, as those of Al and Ga do strongly. Plane-wave PAW DFT on slabs in the DFT code, with no zero-point terms. A learned potential proposed the structures, r²SCAN+rVV10 converged them, and any other method is a single point on those. This sort missed our check against the temperatures at which chlorosilanes begin to exchange Cl for F on fluoride powders, which tests only an order. Over 14 cases, the path's highest point over the free reagent in r²SCAN+rVV10 put 16 of 22 like pairs (73%) in the measured order, where the mark was 75% and chance gives 50%. No other reagent or sort of surface was tested. Si(CH₃)₄, which doesn't react, lay above SiCl₄ on 5 of the 5 fluorides that have both values, where the mark was 5 of 6. No single step's measured barrier was found. RPBE has no dispersion term, so can put a state that dispersion binds, as it does a large adsorbed molecule, far too high. The methods' agreement is therefore also counted without it. On bare oxides alone, it found a lower one in 4 of 7. "], "members": [{"member": "α-AlF₃(01-12) at its fivefold site", "note": "F* + BBr₃ → Br* + BFBr₂. B goes to a terminal F that isn't bonded to that Al atom. The B–F bond forms before the path's start. A rough scan in DFT found no higher saddle on the way into that adduct. In r²SCAN+rVV10 this path's own products lie 0.3 eV above the saddle. Once the gas had left, the ligand moved to another atom.", "r²SCAN+rVV10": -0.56, "HSE06-D3(BJ)": -0.51, "rev-vdW-DF2": -0.32, "RPBE": 0.64, "ωB97M-V": -0.61}, {"member": "α-AlF₃(01-12) at its sixfold site", "note": "F* + BBr₃ → Br* + BFBr₂. B goes to a terminal F of the same Al atom. The B–F bond forms before the path's start. A rough scan in DFT found no higher saddle on the way into that adduct. In r²SCAN+rVV10 this path's own products lie 0.2 eV above the saddle.", "r²SCAN+rVV10": -0.52, "HSE06-D3(BJ)": -0.48, "rev-vdW-DF2": -0.28, "RPBE": 0.63, "ωB97M-V": -0.57}, {"member": "α-AlF₃(01-12) with one added AlF₃ unit", "note": "F* + BBr₃ → Br* + BFBr₂. B goes to a terminal F of the same Al atom. No path was converged up to one of its minima, so a higher saddle may lie there. Its own record lists a doubt.", "r²SCAN+rVV10": 0.14, "HSE06-D3(BJ)": 0.13, "rev-vdW-DF2": 0.27, "RPBE": 0.8, "ωB97M-V": 0.09}], "agreement": {"margin": 0.03, "all methods but RPBE": {"on_each_member's_sign": {"agree": 3, "disagree": 0}, "on_each_pair's_order": {"agree": 2, "disagree": 0, "too_close_to_tell": 1}}, "all methods": {"on_each_member's_sign": {"agree": 1, "disagree": 2}, "on_each_pair's_order": {"agree": 2, "disagree": 0, "too_close_to_tell": 1}}, "HSE06-D3(BJ) against r²SCAN+rVV10": {"on_each_member's_sign": {"agree": 3, "disagree": 0}, "on_each_pair's_order": {"agree": 2, "disagree": 0, "too_close_to_tell": 1}, "mean_difference": 0.0267, "mean_absolute_difference_as_percent_of_the_mean_size": 8.2, "mean_absolute_difference_in_changes_between_members_as_percent_of_their_mean_size": 8.6}, "rev-vdW-DF2 against r²SCAN+rVV10": {"on_each_member's_sign": {"agree": 3, "disagree": 0}, "on_each_pair's_order": {"agree": 3, "disagree": 0}, "mean_difference": 0.203, "mean_absolute_difference_as_percent_of_the_mean_size": 50.0, "mean_absolute_difference_in_changes_between_members_as_percent_of_their_mean_size": 15.7}, "ωB97M-V against r²SCAN+rVV10": {"on_each_member's_sign": {"agree": 3, "disagree": 0}, "on_each_pair's_order": {"agree": 3, "disagree": 0}, "mean_difference": -0.05, "mean_absolute_difference_as_percent_of_the_mean_size": 12.3, "mean_absolute_difference_in_changes_between_members_as_percent_of_their_mean_size": 0.0}, "RPBE against r²SCAN+rVV10": {"on_each_member's_sign": {"agree": 1, "disagree": 2}, "on_each_pair's_order": {"agree": 2, "disagree": 0, "too_close_to_tell": 1}, "mean_difference": 1.0, "mean_absolute_difference_as_percent_of_the_mean_size": 246.7, "mean_absolute_difference_in_changes_between_members_as_percent_of_their_mean_size": 77.1}}}, {"quantity": "the adsorption energy, in eV", "methods_and_checks": ["A model of a step in thermal atomic layer etching. Materials and reagents are varied systematically, so this pair needn't be a known or workable etch. A star marks what is bound to the surface. Each gas is the one written molecule, though some would condense or form dimers, as those of Al and Ga do strongly. Plane-wave PAW DFT on slabs in the DFT code, with no zero-point terms. A learned potential proposed the structures, r²SCAN+rVV10 converged them, and any other method is a single point on those. This sort missed our check against the temperatures at which chlorosilanes begin to exchange Cl for F on fluoride powders, which tests only an order. Over 14 cases, the path's highest point over the free reagent in r²SCAN+rVV10 put 16 of 22 like pairs (73%) in the measured order, where the mark was 75% and chance gives 50%. No other reagent or sort of surface was tested. Si(CH₃)₄, which doesn't react, lay above SiCl₄ on 5 of the 5 fluorides that have both values, where the mark was 5 of 6. No single step's measured barrier was found. RPBE has no dispersion term, so can put a state that dispersion binds, as it does a large adsorbed molecule, far too high. The methods' agreement is therefore also counted without it. On bare oxides alone, it found a lower one in 4 of 7. "], "members": [{"member": "α-AlF₃(01-12) at its fivefold site", "note": "F* + BBr₃ → Br* + BFBr₂. The gas is bound as an adduct, by its B to the surface's F. Once the gas had left, the ligand moved to another atom.", "r²SCAN+rVV10": -1.15, "HSE06-D3(BJ)": -1.1, "rev-vdW-DF2": -0.84, "RPBE": 0.27, "ωB97M-V": -1.13}, {"member": "α-AlF₃(01-12) at its sixfold site", "note": "F* + BBr₃ → Br* + BFBr₂. The gas is bound as an adduct, by its B to the surface's F.", "r²SCAN+rVV10": -1.14, "HSE06-D3(BJ)": -1.09, "rev-vdW-DF2": -0.84, "RPBE": 0.24, "ωB97M-V": -1.14}, {"member": "α-AlF₃(01-12) with one added AlF₃ unit", "note": "F* + BBr₃ → Br* + BFBr₂. The gas is bound as an adduct, by its B to the surface's F. Its own record lists a doubt.", "r²SCAN+rVV10": -1.24, "HSE06-D3(BJ)": -1.21, "rev-vdW-DF2": -0.92, "RPBE": 0.22, "ωB97M-V": -1.23}], "agreement": {"margin": 0.03, "all methods but RPBE": {"on_each_member's_sign": {"agree": 3, "disagree": 0}, "on_each_pair's_order": {"agree": 2, "disagree": 0, "too_close_to_tell": 1}}, "all methods": {"on_each_member's_sign": {"agree": 0, "disagree": 3}, "on_each_pair's_order": {"agree": 1, "disagree": 0, "too_close_to_tell": 2}}, "HSE06-D3(BJ) against r²SCAN+rVV10": {"on_each_member's_sign": {"agree": 3, "disagree": 0}, "on_each_pair's_order": {"agree": 2, "disagree": 0, "too_close_to_tell": 1}, "mean_difference": 0.0433, "mean_absolute_difference_as_percent_of_the_mean_size": 3.7, "mean_absolute_difference_in_changes_between_members_as_percent_of_their_mean_size": 20.0}, "rev-vdW-DF2 against r²SCAN+rVV10": {"on_each_member's_sign": {"agree": 3, "disagree": 0}, "on_each_pair's_order": {"agree": 2, "disagree": 0, "too_close_to_tell": 1}, "mean_difference": 0.31, "mean_absolute_difference_as_percent_of_the_mean_size": 26.3, "mean_absolute_difference_in_changes_between_members_as_percent_of_their_mean_size": 20.0}, "ωB97M-V against r²SCAN+rVV10": {"on_each_member's_sign": {"agree": 3, "disagree": 0}, "on_each_pair's_order": {"agree": 2, "disagree": 0, "too_close_to_tell": 1}, "mean_difference": 0.01, "mean_absolute_difference_as_percent_of_the_mean_size": 0.8, "mean_absolute_difference_in_changes_between_members_as_percent_of_their_mean_size": 20.0}, "RPBE against r²SCAN+rVV10": {"on_each_member's_sign": {"agree": 0, "disagree": 3}, "on_each_pair's_order": {"agree": 1, "disagree": 0, "too_close_to_tell": 2}, "mean_difference": 1.42, "mean_absolute_difference_as_percent_of_the_mean_size": 120.7, "mean_absolute_difference_in_changes_between_members_as_percent_of_their_mean_size": 80.0}}}, {"quantity": "the reaction energy, in eV", "methods_and_checks": ["A model of a step in thermal atomic layer etching. Materials and reagents are varied systematically, so this pair needn't be a known or workable etch. A star marks what is bound to the surface. Each gas is the one written molecule, though some would condense or form dimers, as those of Al and Ga do strongly. Plane-wave PAW DFT on slabs in the DFT code, with no zero-point terms. A learned potential proposed the structures, r²SCAN+rVV10 converged them, and any other method is a single point on those. This sort missed our check against the temperatures at which chlorosilanes begin to exchange Cl for F on fluoride powders, which tests only an order. Over 14 cases, the path's highest point over the free reagent in r²SCAN+rVV10 put 16 of 22 like pairs (73%) in the measured order, where the mark was 75% and chance gives 50%. No other reagent or sort of surface was tested. Si(CH₃)₄, which doesn't react, lay above SiCl₄ on 5 of the 5 fluorides that have both values, where the mark was 5 of 6. No single step's measured barrier was found. RPBE has no dispersion term, so can put a state that dispersion binds, as it does a large adsorbed molecule, far too high. The methods' agreement is therefore also counted without it. On bare oxides alone, it found a lower one in 4 of 7. "], "members": [{"member": "α-AlF₃(01-12) at its fivefold site", "note": "F* + BBr₃ → Br* + BFBr₂. Once the gas had left, the ligand moved to another atom. A first search with the ligand held on the reacting atom put it 0.7 eV higher in r²SCAN+rVV10.", "r²SCAN+rVV10": -0.31, "HSE06-D3(BJ)": -0.36, "rev-vdW-DF2": -0.26, "RPBE": -0.14, "ωB97M-V": -0.38}, {"member": "α-AlF₃(01-12) at its sixfold site", "note": "F* + BBr₃ → Br* + BFBr₂.", "r²SCAN+rVV10": -0.31, "HSE06-D3(BJ)": -0.37, "rev-vdW-DF2": -0.26, "RPBE": -0.14, "ωB97M-V": -0.38}, {"member": "α-AlF₃(01-12) with one added AlF₃ unit", "note": "F* + BBr₃ → Br* + BFBr₂. Its own record lists a doubt.", "r²SCAN+rVV10": -0.34, "HSE06-D3(BJ)": -0.37, "rev-vdW-DF2": -0.28, "RPBE": -0.28, "ωB97M-V": -0.39}], "agreement": {"margin": 0.03, "all methods but RPBE": {"on_each_member's_sign": {"agree": 3, "disagree": 0}, "on_each_pair's_order": {"agree": 0, "disagree": 0, "too_close_to_tell": 3}}, "all methods": {"on_each_member's_sign": {"agree": 3, "disagree": 0}, "on_each_pair's_order": {"agree": 0, "disagree": 0, "too_close_to_tell": 3}}, "HSE06-D3(BJ) against r²SCAN+rVV10": {"on_each_member's_sign": {"agree": 3, "disagree": 0}, "on_each_pair's_order": {"agree": 0, "disagree": 0, "too_close_to_tell": 3}, "mean_difference": -0.0467, "mean_absolute_difference_as_percent_of_the_mean_size": 14.6, "mean_absolute_difference_in_changes_between_members_as_percent_of_their_mean_size": null}, "rev-vdW-DF2 against r²SCAN+rVV10": {"on_each_member's_sign": {"agree": 3, "disagree": 0}, "on_each_pair's_order": {"agree": 0, "disagree": 0, "too_close_to_tell": 3}, "mean_difference": 0.0533, "mean_absolute_difference_as_percent_of_the_mean_size": 16.7, "mean_absolute_difference_in_changes_between_members_as_percent_of_their_mean_size": null}, "ωB97M-V against r²SCAN+rVV10": {"on_each_member's_sign": {"agree": 3, "disagree": 0}, "on_each_pair's_order": {"agree": 0, "disagree": 0, "too_close_to_tell": 3}, "mean_difference": -0.0633, "mean_absolute_difference_as_percent_of_the_mean_size": 19.8, "mean_absolute_difference_in_changes_between_members_as_percent_of_their_mean_size": null}, "RPBE against r²SCAN+rVV10": {"on_each_member's_sign": {"agree": 3, "disagree": 0}, "on_each_pair's_order": {"agree": 0, "disagree": 0, "too_close_to_tell": 3}, "mean_difference": 0.133, "mean_absolute_difference_as_percent_of_the_mean_size": 41.7, "mean_absolute_difference_in_changes_between_members_as_percent_of_their_mean_size": null}}}]}